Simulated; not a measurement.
{"formula": "CsAgO", "space_group": "I4/mmm", "property": "self-trapping of a carrier as a small polaron", "of": {"carrier": "hole"}, "method": {"name": "r²SCAN+rVV10 supercell at one k-point, searched from several distortions in PBEsol, with the carrier's self-interaction avoided by taking its energy from an orbital of the distorted, neutral cell and its forces from a run with a twentieth of it, and corrected for the cell's size", "program": "VASP 6.6.1, with our DFT code for the permittivities, and pydefect 0.10.1 for the correction", "known_error": "In 34 cases in oxides and halides, of which only three were free holes, it agreed with measurement on whether a carrier traps itself."}, "notes": ["The remaining notes are on the crystal's structure and ground state.", "A measured crystal that otherwise matches it is reported with a distortion to a lower symmetry, which the calculated one lacks.", "r²SCAN+rVV10 puts Cu's and Ag's filled d levels too high, so such a compound's gap is typically 0.8 to 1.5 eV too narrow, and can close."], "caution": "Some of these results are doubtful; see the notes after them.", "values": {"trapping_energy_eV": null}, "structure": {"cell": {"a": 10.131, "c": 6.129}, "sites": [["Cs", "8i", 0.3036, 0, 0], ["Ag", "8h", 0.3572, 0.3572, 0], ["O", "8j", 0.2144, 0.5, 0]], "relaxed_in": "r²SCAN+rVV10", "starting_structure": "a measured one from the Crystallography Open Database"}, "ground_state": {"method": "r²SCAN+rVV10", "program": "our DFT code", "energy_above_hull_meV_per_atom": 0, "magnetic_order": "none"}, "notes_on_the_results": {"notes": ["The supercell has 48 atoms, and its images lie 11.8 Å apart. In that cell, at one mean-value k-point, away from Γ, VASP relaxed two starting distortions with PBEsol, and then with r²SCAN+rVV10 the lowest that stayed localised. In r²SCAN+rVV10, at that k-point, the undistorted cell's highest filled orbital is 65% on O and 30% on Ag, counting only what lies within spheres about the atoms. The hole's level is the energy of the highest filled orbital of the distorted, neutral cell.", "The numbers below aren't settled, and the hole may not be trapped at all, since it is spread over many atoms, and bound only by the correction for the cell's size.", "The hole may trap itself, but gains only 0.09 eV over a free one at the valence-band top, which is within this method's error. Its level lies 0.45 eV above that edge, and the distortion costs 0.36 eV of that.", "16% of its orbital is on one O, with 45% in all on three more O and 36% in all on four Ag, up to 5.7 Å away. The first O's 2 bonds to Ag, of 2.05 Å, shorten by 0.03 Å, and its 4 bonds to Cs, of 2.95 to 3.07 Å, lengthen by between 0.05 and 0.08 Å.", "These energies already include pydefect's correction for the cell's small size, mostly for the ions' polarisation beyond it. It lowers the hole's energy by 0.20 eV and deepens its level by 0.42 eV, but those parts depend on the supercell, and only the totals belong to the crystal. The correction uses a high-frequency permittivity of 3.3 to 4.0 by axis, and a static permittivity of 6.4 to 7.0 by axis.", "Hopping barrier: not settled, since at a hop's midpoint the carrier spreads too far for this cell to show whether it is still bound.", "The remaining notes are on the crystal's structure and ground state.", "The crystal's relaxation began in space group I4/m with 12 atoms in the primitive cell, and ended within 0.03 Å of the higher symmetry of space group I4/mmm.", "Learned potentials relaxed some other structures of this formula and put them higher, and DFT didn't calculate them, so one may still be lower."]}, "run_times": {"this_property": ["Our DFT code, r²SCAN single point, 2 runs (12 atoms): 8 s (32 k-points) and 17 s (160 k-points) on 4 vCPUs (AMD EPYC).", "Our DFT code, r²SCAN single point with band energies, 2 runs (12 atoms, 32 k-points): 7 s (bands at 3 k-points) and 16 s (bands at 34 k-points) on 4 vCPUs (AMD EPYC).", "Our DFT code, r²SCAN DFPT Γ-point phonons, permittivity and Born charges with their ground state (12 atoms, 45 k-points, further k-points of its own for the field's response): 34 s on 16 vCPUs (AMD EPYC).", "pydefect, finite-size charge corrections, 4 runs: 2 s each on 4 vCPUs (Intel Xeon), summing to 8 s."]}}